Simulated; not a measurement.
{"formula": "Zr6PdSn2", "space_group": "P-62m", "property": "Bader charges", "method": {"name": "r²SCAN, with Bader's analysis of the density", "program": "our DFT code", "known_error": "In our tests on over 100 crystals, our DFT code's and VASP's mean charges of an element differed by 0.01 e in the median, and by about 0.3 e at most, in perchlorates, where our DFT code's match a calculation with all the electrons."}, "notes": ["Sites are numbered by element in the order of the structure's list, and are given only where an element's atoms differ by 0.05 e or more.", "A Bader charge is not an oxidation state: in a salt it's usually smaller, and in an alloy it also counts how the atoms share the space.", "Our own script averages the atoms' charges, and gives any maximum of the density on a bond between two like atoms of a non-metal or metalloid to those atoms.", "Electrons between the atoms, as in an electride, count as an atom's unless the density has a maximum there.", "The values leave out spin–orbit coupling."], "structure": {"cell": {"a": 8.016, "c": 3.575}, "sites": [["Zr", "3f", 0.402, 0, 0], ["Zr", "3g", 0.7455, 0, 0.5], ["Pd", "1a", 0, 0, 0], ["Sn", "2d", "1/3", "2/3", 0.5]], "relaxed_in": "r²SCAN", "starting_structure": "a calculated one from the Open Quantum Materials Database"}, "values": {"mean_charges_e": {"Zr": 0.97, "Pd": -2.3, "Sn": -1.77}, "charges_of_unlike_sites_e": {"Zr1": 0.92, "Zr2": 1.03}, "mean_basin_volumes_Å3": {"Zr": 18.6, "Pd": 26.4, "Sn": 30.3}}, "ground_state": {"method": "r²SCAN", "program": "our DFT code", "energy_above_hull_meV_per_atom": 16, "magnetic_order": "none"}, "run_times": {"this_property": ["Our DFT code, r²SCAN single point with Bader charges (9 atoms, 504 k-points): 34 s on 4 vCPUs (AMD EPYC)."]}}